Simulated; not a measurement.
{"material": "amorphous Hf₀.₉Al₀.₁O₁.₉₅ on GaN", "family": "amorphous insulators on GaN and silicon carbide", "design": {"channel": "GaN", "host": "Hf", "guest": "Al", "share": 0.1, "nitrogen": 0}, "what": "one periodic stack of amorphous Hf₀.₉Al₀.₁O₁.₉₅ and GaN(0001), with two interfaces", "formula": "Al4Ga120Hf33H18N120O81", "method": "Quenched from the melt with the learned potential PET-MAD, and partly relaxed in r²SCAN with the channel's inner planes held. The barriers use this stack's line-up, HSE06 edges for the channel, and dielectric-dependent PBE0 edges for the vibrating glass. The channel is two mirrored halves, whose backs are capped with hydrogen and face each other across a gap.", "check_against_measurements": {"summary": "Barriers for holes were compared with 18 photoemission values from three groups, mostly of simple oxides on GaN. A change of insulator within one group's values was 0.63 eV off, against 1.03 eV for predicting no change, but among the metal oxides alone it was hardly better than predicting no change. Barriers for electrons failed the same check (1.6 eV off, no better than no change), and oxynitrides, the interface's own dipole and the other properties are unchecked.", "properties": {"barrier for holes": {"bar": "missed, with an error in a change of 0.63 eV, where 0.5 was allowed and predicting no change gives 1.03", "least_change_taken_as_resolved": "0.65 eV"}}, "failed": {"barrier for electrons": "an error in a change of 1.63 eV, against a bar of 0.50 and 1.60 for predicting no change"}}, "known_limit": "Against 12 measured cases on GaN and SiC, ten of this method's conduction edges were within about 0.8 eV, as often high as low. MgO's was about 3 eV too low, and that of an oxide of Al and Ti 1.5 eV too high. So a change in the barrier for electrons between insulators was no better than predicting none.", "caveats": ["By our own rule, a cell is partly crystallised if its cations' strongest Bragg peak is over half a perfect crystal's. Glassy ones have 0.15 to 0.4 of it, and some lie between.", "The hybrid's gaps of these glasses can miss those of real films by about 2 eV either way. Silica's is 9.9 eV against a measured 8.9 (Afanas'ev and Stesmans, 2000), and MgO's barriers on GaN are 2.3 eV for holes and 0.1 for electrons, against a measured 1.2 and 2.8 (Supardan and colleagues, 2019)."], "against_photoemission": "This very pair wasn't compared. In the check's HfO₂ on GaN, the barrier for holes is 0.31 eV above the median of 2 series of measurements (whose values span 1.3 eV). This design may miss by another amount.", "quench_ps": 13.8, "partly_crystallised": false, "strongest_bragg_peak_of_the_cations": 0.263, "barriers_ev": {"electrons": 1.742, "holes": 1.172}, "r2scan_gap_at_one_k_point_ev": 2.405, "largest_force_left_ev_angstrom": 0.092, "structure_from_learned_potential": {"lattice_angstrom": [[9.567, 5.524, 0.0], [-9.567, 5.524, 0.0], [0.0, 0.0, 44.343]], "sites_fractional": [["Ga", 0.9939, 0.4928, 0.6336], ["Ga", 0.1681, 0.8296, 0.6353], ["Ga", 0.0004, 0.9943, 0.631], ["Ga", 0.1678, 0.3307, 0.6294], ["Ga", 0.3334, 0.6646, 0.6329], ["Ga", 0.335, 0.1695, 0.6325], ["Ga", 0.5015, 0.4998, 0.6323], ["Ga", 0.6668, 0.8327, 0.6315], ["Ga", 0.4995, 0.9995, 0.6337], ["Ga", 0.6654, 0.3298, 0.6331], ["Ga", 0.8319, 0.6594, 0.6322], ["Ga", 0.8335, 0.1596, 0.6312], ["N", 0.1627, 0.661, 0.6197], ["N", 0.3316, 0.9988, 0.6195], ["N", 0.1665, 0.1623, 0.6176], ["N", 0.335, 0.5, 0.6177], ["N", 0.4996, 0.8339, 0.6183], ["N", 0.5023, 0.3342, 0.6179], ["N", 0.6678, 0.6652, 0.6183], ["N", 0.8345, 0.9952, 0.6167], ["N", 0.6668, 0.1635, 0.619], ["N", 0.8307, 0.4935, 0.6179], ["N", 0.0016, 0.8267, 0.6185], ["N", 0.9994, 0.3304, 0.6178], ["Ga", 0.1657, 0.666, 0.5751], ["Ga", 0.3327, 0.9993, 0.5749], ["Ga", 0.1668, 0.1656, 0.5736], ["Ga", 0.3342, 0.5009, 0.5739], ["Ga", 0.5, 0.8338, 0.5743], ["Ga", 0.5007, 0.3338, 0.5741], ["Ga", 0.6671, 0.6665, 0.5742], ["Ga", 0.8334, 0.9992, 0.5734], ["Ga", 0.6663, 0.1661, 0.5745], ["Ga", 0.8331, 0.4989, 0.5741], ["Ga", 0.0006, 0.832, 0.5745], ["Ga", 0.9996, 0.3333, 0.5739], ["N", 0.0, 0.5, 0.5597], ["N", 0.1667, 0.8333, 0.5597], ["N", 0.0, 0.0, 0.5597], ["N", 0.1667, 0.3333, 0.5597], ["N", 0.3333, 0.6667, 0.5597], ["N", 0.3333, 0.1667, 0.5597], ["N", 0.5, 0.5, 0.5597], ["N", 0.6667, 0.8333, 0.5597], ["N", 0.5, 0.0, 0.5597], ["N", 0.6667, 0.3333, 0.5597], ["N", 0.8333, 0.6667, 0.5597], ["N", 0.8333, 0.1667, 0.5597], ["Ga", 0.0, 0.5, 0.5156], ["Ga", 0.1667, 0.8333, 0.5156], ["Ga", 0.0, 0.0, 0.5156], ["Ga", 0.1667, 0.3333, 0.5156], ["Ga", 0.3333, 0.6667, 0.5156], ["Ga", 0.3333, 0.1667, 0.5156], ["Ga", 0.5, 0.5, 0.5156], ["Ga", 0.6667, 0.8333, 0.5156], ["Ga", 0.5, 0.0, 0.5156], ["Ga", 0.6667, 0.3333, 0.5156], ["Ga", 0.8333, 0.6667, 0.5156], ["Ga", 0.8333, 0.1667, 0.5156], ["N", 0.1667, 0.6667, 0.5012], ["N", 0.3333, 1.0, 0.5012], ["N", 0.1667, 0.1667, 0.5012], ["N", 0.3333, 0.5, 0.5012], ["N", 0.5, 0.8333, 0.5012], ["N", 0.5, 0.3333, 0.5012], ["N", 0.6667, 0.6667, 0.5012], ["N", 0.8333, 1.0, 0.5012], ["N", 0.6667, 0.1667, 0.5012], ["N", 0.8333, 0.5, 0.5012], ["N", 0.0, 0.8333, 0.5012], ["N", 1.0, 0.3333, 0.5012], ["Ga", 0.1667, 0.6667, 0.457], ["Ga", 0.3333, 1.0, 0.457], ["Ga", 0.1667, 0.1667, 0.457], ["Ga", 0.3333, 0.5, 0.457], ["Ga", 0.5, 0.8333, 0.457], ["Ga", 0.5, 0.3333, 0.457], ["Ga", 0.6667, 0.6667, 0.457], ["Ga", 0.8333, 1.0, 0.457], ["Ga", 0.6667, 0.1667, 0.457], ["Ga", 0.8333, 0.5, 0.457], ["Ga", 0.0, 0.8333, 0.457], ["Ga", 1.0, 0.3333, 0.457], ["N", 0.0, 0.5, 0.4426], ["N", 0.1667, 0.8333, 0.4426], ["N", 0.0, 0.0, 0.4426], ["N", 0.1667, 0.3333, 0.4426], ["N", 0.3333, 0.6667, 0.4426], ["N", 0.3333, 0.1667, 0.4426], ["N", 0.5, 0.5, 0.4426], ["N", 0.6667, 0.8333, 0.4426], ["N", 0.5, 0.0, 0.4426], ["N", 0.6667, 0.3333, 0.4426], ["N", 0.8333, 0.6667, 0.4426], ["N", 0.8333, 0.1667, 0.4426], ["Ga", 0.0, 0.5, 0.3985], ["Ga", 0.1667, 0.8333, 0.3985], ["Ga", 0.0, 0.0, 0.3985], ["Ga", 0.1667, 0.3333, 0.3985], ["Ga", 0.3333, 0.6667, 0.3985], ["Ga", 0.3333, 0.1667, 0.3985], ["Ga", 0.5, 0.5, 0.3985], ["Ga", 0.6667, 0.8333, 0.3985], ["Ga", 0.5, 0.0, 0.3985], ["Ga", 0.6667, 0.3333, 0.3985], ["Ga", 0.8333, 0.6667, 0.3985], ["Ga", 0.8333, 0.1667, 0.3985], ["N", 0.1667, 0.6667, 0.384], ["N", 0.3333, 1.0, 0.384], ["N", 0.1667, 0.1667, 0.384], ["N", 0.3333, 0.5, 0.384], ["N", 0.5, 0.8333, 0.384], ["N", 0.5, 0.3333, 0.384], ["N", 0.6667, 0.6667, 0.384], ["N", 0.8333, 1.0, 0.384], ["N", 0.6667, 0.1667, 0.384], ["N", 0.8333, 0.5, 0.384], ["N", 0.0, 0.8333, 0.384], ["N", 1.0, 0.3333, 0.384], ["H", 0.3333, 1.0, 0.361], ["H", 0.1667, 0.1667, 0.361], ["H", 0.3333, 0.5, 0.361], ["H", 0.5, 0.8333, 0.361], ["H", 0.6667, 0.6667, 0.361], ["H", 0.6667, 0.1667, 0.361], ["H", 0.8333, 0.5, 0.361], ["H", 0.0, 0.8333, 0.361], ["H", 1.0, 0.3333, 0.361], ["Ga", 0.9986, 0.5002, 0.9981], ["Ga", 0.1681, 0.8392, 0.9991], ["Ga", 0.9959, 0.9967, 0.9996], ["Ga", 0.1688, 0.3308, 0.0014], ["Ga", 0.3315, 0.6629, 0.9995], ["Ga", 0.3344, 0.1681, 0.0034], ["Ga", 0.5017, 0.5003, 0.9999], ["Ga", 0.6632, 0.8321, 0.0002], ["Ga", 0.4976, 0.9991, 0.9998], ["Ga", 0.6662, 0.3295, 0.001], ["Ga", 0.8353, 0.667, 0.0012], ["Ga", 0.8365, 0.1659, 0.0012], ["N", 0.1651, 0.6686, 0.0126], ["N", 0.334, 0.0003, 0.0152], ["N", 0.1624, 0.1619, 0.015], ["N", 0.3344, 0.4986, 0.0152], ["N", 0.4946, 0.832, 0.0143], ["N", 0.5035, 0.3355, 0.0153], ["N", 0.6679, 0.6663, 0.0143], ["N", 0.8315, 0.9973, 0.0148], ["N", 0.6669, 0.163, 0.0147], ["N", 0.8337, 0.4982, 0.0144], ["N", 0.0008, 0.8342, 0.0147], ["N", 0.0027, 0.3359, 0.0139], ["Ga", 0.1664, 0.667, 0.0576], ["Ga", 0.3334, 0.9992, 0.0589], ["Ga", 0.1654, 0.1657, 0.059], ["Ga", 0.334, 0.5002, 0.0587], ["Ga", 0.499, 0.8333, 0.0583], ["Ga", 0.5011, 0.3345, 0.059], ["Ga", 0.6667, 0.6666, 0.0584], ["Ga", 0.8332, 0.9994, 0.0586], ["Ga", 0.6665, 0.1659, 0.0587], ["Ga", 0.8338, 0.4998, 0.0585], ["Ga", 0.0006, 0.8338, 0.0585], ["Ga", 0.0006, 0.3345, 0.0583], ["N", 0.0, 0.5, 0.073], ["N", 0.1667, 0.8333, 0.073], ["N", 0.0, 0.0, 0.073], ["N", 0.1667, 0.3333, 0.073], ["N", 0.3333, 0.6667, 0.073], ["N", 0.3333, 0.1667, 0.073], ["N", 0.5, 0.5, 0.073], ["N", 0.6667, 0.8333, 0.073], ["N", 0.5, 0.0, 0.073], ["N", 0.6667, 0.3333, 0.073], ["N", 0.8333, 0.6667, 0.073], ["N", 0.8333, 0.1667, 0.073], ["Ga", 0.0, 0.5, 0.1171], ["Ga", 0.1667, 0.8333, 0.1171], ["Ga", 0.0, 0.0, 0.1171], ["Ga", 0.1667, 0.3333, 0.1171], ["Ga", 0.3333, 0.6667, 0.1171], ["Ga", 0.3333, 0.1667, 0.1171], ["Ga", 0.5, 0.5, 0.1171], ["Ga", 0.6667, 0.8333, 0.1171], ["Ga", 0.5, 0.0, 0.1171], ["Ga", 0.6667, 0.3333, 0.1171], ["Ga", 0.8333, 0.6667, 0.1171], ["Ga", 0.8333, 0.1667, 0.1171], ["N", 0.1667, 0.6667, 0.1316], ["N", 0.3333, 1.0, 0.1316], ["N", 0.1667, 0.1667, 0.1316], ["N", 0.3333, 0.5, 0.1316], ["N", 0.5, 0.8333, 0.1316], ["N", 0.5, 0.3333, 0.1316], ["N", 0.6667, 0.6667, 0.1316], ["N", 0.8333, 1.0, 0.1316], ["N", 0.6667, 0.1667, 0.1316], ["N", 0.8333, 0.5, 0.1316], ["N", 0.0, 0.8333, 0.1316], ["N", 1.0, 0.3333, 0.1316], ["Ga", 0.1667, 0.6667, 0.1757], ["Ga", 0.3333, 1.0, 0.1757], ["Ga", 0.1667, 0.1667, 0.1757], ["Ga", 0.3333, 0.5, 0.1757], ["Ga", 0.5, 0.8333, 0.1757], ["Ga", 0.5, 0.3333, 0.1757], ["Ga", 0.6667, 0.6667, 0.1757], ["Ga", 0.8333, 1.0, 0.1757], ["Ga", 0.6667, 0.1667, 0.1757], ["Ga", 0.8333, 0.5, 0.1757], ["Ga", 0.0, 0.8333, 0.1757], ["Ga", 1.0, 0.3333, 0.1757], ["N", 0.0, 0.5, 0.1901], ["N", 0.1667, 0.8333, 0.1901], ["N", 0.0, 0.0, 0.1901], ["N", 0.1667, 0.3333, 0.1901], ["N", 0.3333, 0.6667, 0.1901], ["N", 0.3333, 0.1667, 0.1901], ["N", 0.5, 0.5, 0.1901], ["N", 0.6667, 0.8333, 0.1901], ["N", 0.5, 0.0, 0.1901], ["N", 0.6667, 0.3333, 0.1901], ["N", 0.8333, 0.6667, 0.1901], ["N", 0.8333, 0.1667, 0.1901], ["Ga", 0.0, 0.5, 0.2343], ["Ga", 0.1667, 0.8333, 0.2343], ["Ga", 0.0, 0.0, 0.2343], ["Ga", 0.1667, 0.3333, 0.2343], ["Ga", 0.3333, 0.6667, 0.2343], ["Ga", 0.3333, 0.1667, 0.2343], ["Ga", 0.5, 0.5, 0.2343], ["Ga", 0.6667, 0.8333, 0.2343], ["Ga", 0.5, 0.0, 0.2343], ["Ga", 0.6667, 0.3333, 0.2343], ["Ga", 0.8333, 0.6667, 0.2343], ["Ga", 0.8333, 0.1667, 0.2343], ["N", 0.1667, 0.6667, 0.2487], ["N", 0.3333, 1.0, 0.2487], ["N", 0.1667, 0.1667, 0.2487], ["N", 0.3333, 0.5, 0.2487], ["N", 0.5, 0.8333, 0.2487], ["N", 0.5, 0.3333, 0.2487], ["N", 0.6667, 0.6667, 0.2487], ["N", 0.8333, 1.0, 0.2487], ["N", 0.6667, 0.1667, 0.2487], ["N", 0.8333, 0.5, 0.2487], ["N", 0.0, 0.8333, 0.2487], ["N", 1.0, 0.3333, 0.2487], ["H", 0.3333, 1.0, 0.2717], ["H", 0.1667, 0.1667, 0.2717], ["H", 0.3333, 0.5, 0.2717], ["H", 0.5, 0.8333, 0.2717], ["H", 0.6667, 0.6667, 0.2717], ["H", 0.6667, 0.1667, 0.2717], ["H", 0.8333, 0.5, 0.2717], ["H", 0.0, 0.8333, 0.2717], ["H", 1.0, 0.3333, 0.2717], ["O", 0.5291, 0.9668, 0.7907], ["Hf", 0.9805, 0.8022, 0.698], ["Hf", 0.327, 0.3514, 0.8745], ["Hf", 0.1196, 0.9491, 0.8628], ["Hf", 0.3268, 0.3646, 0.7008], ["O", 0.8312, 0.9695, 0.7718], ["O", 0.7043, 0.6331, 0.825], ["O", 0.4322, 0.7643, 0.9061], ["O", 0.5022, 0.55, 0.8621], ["O", 0.957, 0.7994, 0.838], ["O", 0.1716, 0.3296, 0.6712], ["Hf", 0.8264, 0.8364, 0.8074], ["O", 0.4279, 0.1482, 0.783], ["O", 0.0472, 0.5631, 0.7878], ["Hf", 0.6789, 0.5404, 0.7681], ["Al", 0.0639, 0.1792, 0.8235], ["Hf", 0.6283, 0.2715, 0.8695], ["O", 0.6378, 0.6995, 0.7718], ["O", 0.3378, 0.2237, 0.7288], ["Hf", 0.3091, 0.7286, 0.8722], ["O", 0.7775, 0.2025, 0.8605], ["O", 0.9044, 0.6626, 0.9027], ["O", 0.3459, 0.1936, 0.9623], ["O", 0.0245, 0.5209, 0.8411], ["O", 0.6763, 0.5391, 0.7235], ["Hf", 0.4868, 0.5901, 0.8168], ["O", 0.3048, 0.3886, 0.8261], ["O", 0.4871, 0.4918, 0.9581], ["O", 0.6803, 0.7148, 0.906], ["O", 0.3714, 0.9985, 0.7282], ["O", 0.7428, 0.0365, 0.9094], ["Hf", 0.1511, 0.4771, 0.8127], ["O", 0.4835, 0.9059, 0.8505], ["Hf", 0.0884, 0.7142, 0.7584], ["O", 0.6413, 0.4391, 0.9032], ["O", 0.8953, 0.3386, 0.7305], ["O", 0.8908, 0.6963, 0.7814], ["O", 0.3193, 0.2233, 0.9096], ["O", 0.8363, 0.6347, 0.6736], ["O", 0.7475, 0.4173, 0.7897], ["Hf", 0.9255, 0.0853, 0.9243], ["O", 0.5215, 0.1318, 0.9039], ["Hf", 0.6113, 0.6806, 0.7051], ["Hf", 0.9628, 0.3726, 0.8746], ["Hf", 0.2468, 0.053, 0.7573], ["O", 0.2359, 0.6825, 0.7355], ["O", 0.4678, 0.3048, 0.8556], ["O", 0.8406, 0.1578, 0.9595], ["Hf", 0.6335, 0.1961, 0.7767], ["O", 0.3305, 0.4617, 0.9127], ["O", 0.6295, 0.8165, 0.9604], ["O", 0.9509, 0.1218, 0.72], ["Hf", 0.156, 0.474, 0.9347], ["O", 0.4982, 0.4308, 0.791], ["O", 0.8153, 0.8287, 0.7153], ["O", 0.9548, 0.6274, 0.7235], ["Hf", 0.0025, 0.8349, 0.931], ["O", 0.3222, 0.6206, 0.8382], ["O", 0.3591, 0.2138, 0.6735], ["O", 0.2261, 0.8781, 0.7839], ["O", 0.6824, 0.8435, 0.6729], ["Hf", 0.3466, 0.0604, 0.9313], ["O", 0.9508, 0.4415, 0.6747], ["Al", 0.2909, 0.5552, 0.7441], ["Hf", 0.6211, 0.8845, 0.7649], ["O", 0.4959, 0.5142, 0.6744], ["O", 0.2974, 0.0588, 0.8376], ["O", 0.1681, 0.8259, 0.6782], ["O", 0.8561, 0.1371, 0.6718], ["O", 0.4292, 0.5403, 0.7271], ["O", 0.9834, 0.962, 0.8988], ["O", 0.174, 0.1265, 0.7923], ["Hf", 0.4782, 0.1706, 0.702], ["O", 0.3257, 0.5737, 0.7829], ["O", 0.1647, 0.1583, 0.8542], ["O", 0.6286, 0.2866, 0.7344], ["O", 0.3439, 0.689, 0.6736], ["O", 0.5709, 0.1543, 0.8286], ["O", 0.6917, 0.0815, 0.7471], ["Hf", 0.685, 0.0374, 0.8323], ["O", 0.031, 0.2831, 0.9081], ["O", 0.192, 0.9219, 0.9031], ["O", 0.9861, 0.9654, 0.6725], ["O", 0.2112, 0.8154, 0.8501], ["Hf", 0.8951, 0.5728, 0.8186], ["O", 0.8628, 0.6669, 0.9596], ["Hf", 0.7998, 0.4434, 0.7066], ["O", 0.1379, 0.555, 0.8952], ["Hf", 0.6776, 0.1444, 0.934], ["O", 0.636, 0.8289, 0.8163], ["O", 0.5245, 0.8066, 0.7248], ["O", 0.9718, 0.9766, 0.9573], ["Hf", 0.3636, 0.2443, 0.8145], ["O", 0.6533, 0.3159, 0.6753], ["Hf", 0.3698, 0.9479, 0.8199], ["Hf", 0.7053, 0.6039, 0.8755], ["O", 0.1735, 0.3925, 0.7261], ["O", 0.3143, 0.6242, 0.9585], ["O", 0.0598, 0.2851, 0.7902], ["Hf", 0.5152, 0.6764, 0.9311], ["O", 0.7756, 0.4646, 0.8541], ["O", 0.6867, 0.3229, 0.9594], ["O", 0.8941, 0.0254, 0.8293], ["O", 0.4801, 0.0098, 0.6759], ["Al", 0.8499, 0.9836, 0.6916], ["Hf", 0.0025, 0.3086, 0.6967], ["Hf", 0.8075, 0.4923, 0.9325], ["O", 0.0669, 0.3196, 0.8462], ["Al", 0.3394, 0.3371, 0.9421], ["O", 0.9973, 0.4948, 0.955], ["Hf", 0.9022, 0.1773, 0.7599], ["Hf", 0.3585, 0.8287, 0.7019], ["O", 0.086, 0.8902, 0.7372], ["O", 0.7881, 0.181, 0.7983], ["O", 0.4923, 0.0279, 0.9576], ["O", 0.177, 0.8881, 0.958], ["O", 0.8048, 0.3326, 0.9075], ["O", 0.1798, 0.3215, 0.9593]]}, "structure_after_r2scan": {"lattice_angstrom": [[9.567, 5.524, 0.0], [-9.567, 5.524, 0.0], [0.0, 0.0, 44.343]], "sites_fractional": [["Ga", 0.9942, 0.4943, 0.6335], ["Ga", 0.1681, 0.8313, 0.6353], ["Ga", 0.0005, 0.9959, 0.6311], ["Ga", 0.1681, 0.3324, 0.6296], ["Ga", 0.3339, 0.6667, 0.633], ["Ga", 0.3353, 0.1711, 0.6325], ["Ga", 0.5019, 0.5018, 0.6326], ["Ga", 0.6675, 0.8346, 0.6316], ["Ga", 0.4998, 0.001, 0.6337], ["Ga", 0.6657, 0.3315, 0.6329], ["Ga", 0.8323, 0.6608, 0.6323], ["Ga", 0.8341, 0.1614, 0.6312], ["N", 0.1631, 0.6627, 0.6197], ["N", 0.3321, 0.0005, 0.6194], ["N", 0.1668, 0.1641, 0.6177], ["N", 0.3355, 0.5017, 0.6178], ["N", 0.5002, 0.8355, 0.6184], ["N", 0.5026, 0.3361, 0.6178], ["N", 0.6682, 0.6668, 0.6184], ["N", 0.835, 0.9969, 0.6166], ["N", 0.6672, 0.165, 0.6189], ["N", 0.8311, 0.4949, 0.6178], ["N", 0.0016, 0.8283, 0.6185], ["N", 0.9998, 0.3319, 0.6177], ["Ga", 0.1658, 0.6662, 0.5751], ["Ga", 0.3327, 0.9996, 0.575], ["Ga", 0.1668, 0.1659, 0.5738], ["Ga", 0.3343, 0.5011, 0.574], ["Ga", 0.5001, 0.8341, 0.5744], ["Ga", 0.5007, 0.3341, 0.5741], ["Ga", 0.6671, 0.6667, 0.5743], ["Ga", 0.8335, 0.9994, 0.5735], ["Ga", 0.6663, 0.1663, 0.5745], ["Ga", 0.833, 0.4991, 0.5742], ["Ga", 0.0006, 0.8322, 0.5745], ["Ga", 0.9997, 0.3336, 0.5739], ["N", 0.0, 0.5, 0.5597], ["N", 0.1667, 0.8333, 0.5597], ["N", 0.0, 0.0, 0.5597], ["N", 0.1667, 0.3333, 0.5597], ["N", 0.3333, 0.6667, 0.5597], ["N", 0.3333, 0.1667, 0.5597], ["N", 0.5, 0.5, 0.5597], ["N", 0.6667, 0.8333, 0.5597], ["N", 0.5, 0.0, 0.5597], ["N", 0.6667, 0.3333, 0.5597], ["N", 0.8333, 0.6667, 0.5597], ["N", 0.8333, 0.1667, 0.5597], ["Ga", 0.0, 0.5, 0.5156], ["Ga", 0.1667, 0.8333, 0.5156], ["Ga", 0.0, 0.0, 0.5156], ["Ga", 0.1667, 0.3333, 0.5156], ["Ga", 0.3333, 0.6667, 0.5156], ["Ga", 0.3333, 0.1667, 0.5156], ["Ga", 0.5, 0.5, 0.5156], ["Ga", 0.6667, 0.8333, 0.5156], ["Ga", 0.5, 0.0, 0.5156], ["Ga", 0.6667, 0.3333, 0.5156], ["Ga", 0.8333, 0.6667, 0.5156], ["Ga", 0.8333, 0.1667, 0.5156], ["N", 0.1667, 0.6667, 0.5012], ["N", 0.3333, 1.0, 0.5012], ["N", 0.1667, 0.1667, 0.5012], ["N", 0.3333, 0.5, 0.5012], ["N", 0.5, 0.8333, 0.5012], ["N", 0.5, 0.3333, 0.5012], ["N", 0.6667, 0.6667, 0.5012], ["N", 0.8333, 1.0, 0.5012], ["N", 0.6667, 0.1667, 0.5012], ["N", 0.8333, 0.5, 0.5012], ["N", 0.0, 0.8333, 0.5012], ["N", 1.0, 0.3333, 0.5012], ["Ga", 0.1667, 0.6667, 0.457], ["Ga", 0.3333, 1.0, 0.457], ["Ga", 0.1667, 0.1667, 0.457], ["Ga", 0.3333, 0.5, 0.457], ["Ga", 0.5, 0.8333, 0.457], ["Ga", 0.5, 0.3333, 0.457], ["Ga", 0.6667, 0.6667, 0.457], ["Ga", 0.8333, 1.0, 0.457], ["Ga", 0.6667, 0.1667, 0.457], ["Ga", 0.8333, 0.5, 0.457], ["Ga", 0.0, 0.8333, 0.457], ["Ga", 1.0, 0.3333, 0.457], ["N", 0.0, 0.5, 0.4426], ["N", 0.1667, 0.8333, 0.4426], ["N", 0.0, 0.0, 0.4426], ["N", 0.1667, 0.3333, 0.4426], ["N", 0.3333, 0.6667, 0.4426], ["N", 0.3333, 0.1667, 0.4426], ["N", 0.5, 0.5, 0.4426], ["N", 0.6667, 0.8333, 0.4426], ["N", 0.5, 0.0, 0.4426], ["N", 0.6667, 0.3333, 0.4426], ["N", 0.8333, 0.6667, 0.4426], ["N", 0.8333, 0.1667, 0.4426], ["Ga", 0.0, 0.5, 0.3985], ["Ga", 0.1667, 0.8333, 0.3985], ["Ga", 0.0, 0.0, 0.3985], ["Ga", 0.1667, 0.3333, 0.3985], ["Ga", 0.3333, 0.6667, 0.3985], ["Ga", 0.3333, 0.1667, 0.3985], ["Ga", 0.5, 0.5, 0.3985], ["Ga", 0.6667, 0.8333, 0.3985], ["Ga", 0.5, 0.0, 0.3985], ["Ga", 0.6667, 0.3333, 0.3985], ["Ga", 0.8333, 0.6667, 0.3985], ["Ga", 0.8333, 0.1667, 0.3985], ["N", 0.1667, 0.6667, 0.384], ["N", 0.3333, 1.0, 0.384], ["N", 0.1667, 0.1667, 0.384], ["N", 0.3333, 0.5, 0.384], ["N", 0.5, 0.8333, 0.384], ["N", 0.5, 0.3333, 0.384], ["N", 0.6667, 0.6667, 0.384], ["N", 0.8333, 1.0, 0.384], ["N", 0.6667, 0.1667, 0.384], ["N", 0.8333, 0.5, 0.384], ["N", 0.0, 0.8333, 0.384], ["N", 1.0, 0.3333, 0.384], ["H", 0.3333, 1.0, 0.361], ["H", 0.1667, 0.1667, 0.361], ["H", 0.3333, 0.5, 0.361], ["H", 0.5, 0.8333, 0.361], ["H", 0.6667, 0.6667, 0.361], ["H", 0.6667, 0.1667, 0.361], ["H", 0.8333, 0.5, 0.361], ["H", 0.0, 0.8333, 0.361], ["H", 1.0, 0.3333, 0.361], ["Ga", 0.9986, 0.5025, 0.9982], ["Ga", 0.1682, 0.8419, 0.9989], ["Ga", 0.9957, 0.9988, 0.9996], ["Ga", 0.1689, 0.3333, 0.0012], ["Ga", 0.3315, 0.6654, 0.9997], ["Ga", 0.3344, 0.1707, 0.0031], ["Ga", 0.5016, 0.5029, 0.9998], ["Ga", 0.6632, 0.8348, 0.0002], ["Ga", 0.4977, 0.002, 0.9995], ["Ga", 0.6666, 0.3325, 0.0008], ["Ga", 0.8357, 0.6696, 0.0011], ["Ga", 0.8359, 0.1679, 0.001], ["N", 0.165, 0.6711, 0.0127], ["N", 0.3343, 0.0032, 0.015], ["N", 0.1626, 0.1641, 0.0149], ["N", 0.3345, 0.5008, 0.0153], ["N", 0.4948, 0.8348, 0.0143], ["N", 0.5036, 0.3379, 0.0152], ["N", 0.668, 0.6687, 0.0142], ["N", 0.8316, 0.9997, 0.0148], ["N", 0.667, 0.1657, 0.0145], ["N", 0.834, 0.5007, 0.0144], ["N", 0.0011, 0.8366, 0.0147], ["N", 0.0025, 0.3377, 0.0139], ["Ga", 0.1663, 0.6673, 0.0575], ["Ga", 0.3335, 0.9996, 0.0587], ["Ga", 0.1653, 0.1659, 0.0588], ["Ga", 0.3339, 0.5003, 0.0587], ["Ga", 0.499, 0.8336, 0.0582], ["Ga", 0.5012, 0.3348, 0.0589], ["Ga", 0.6667, 0.6667, 0.0583], ["Ga", 0.8332, 0.9996, 0.0585], ["Ga", 0.6664, 0.1661, 0.0585], ["Ga", 0.8339, 0.5001, 0.0584], ["Ga", 0.0006, 0.8341, 0.0585], ["Ga", 0.0005, 0.3345, 0.0582], ["N", 0.0, 0.5, 0.073], ["N", 0.1667, 0.8333, 0.073], ["N", 0.0, 0.0, 0.073], ["N", 0.1667, 0.3333, 0.073], ["N", 0.3333, 0.6667, 0.073], ["N", 0.3333, 0.1667, 0.073], ["N", 0.5, 0.5, 0.073], ["N", 0.6667, 0.8333, 0.073], ["N", 0.5, 0.0, 0.073], ["N", 0.6667, 0.3333, 0.073], ["N", 0.8333, 0.6667, 0.073], ["N", 0.8333, 0.1667, 0.073], ["Ga", 0.0, 0.5, 0.1171], ["Ga", 0.1667, 0.8333, 0.1171], ["Ga", 0.0, 0.0, 0.1171], ["Ga", 0.1667, 0.3333, 0.1171], ["Ga", 0.3333, 0.6667, 0.1171], ["Ga", 0.3333, 0.1667, 0.1171], ["Ga", 0.5, 0.5, 0.1171], ["Ga", 0.6667, 0.8333, 0.1171], ["Ga", 0.5, 0.0, 0.1171], ["Ga", 0.6667, 0.3333, 0.1171], ["Ga", 0.8333, 0.6667, 0.1171], ["Ga", 0.8333, 0.1667, 0.1171], ["N", 0.1667, 0.6667, 0.1316], ["N", 0.3333, 1.0, 0.1316], ["N", 0.1667, 0.1667, 0.1316], ["N", 0.3333, 0.5, 0.1316], ["N", 0.5, 0.8333, 0.1316], ["N", 0.5, 0.3333, 0.1316], ["N", 0.6667, 0.6667, 0.1316], ["N", 0.8333, 1.0, 0.1316], ["N", 0.6667, 0.1667, 0.1316], ["N", 0.8333, 0.5, 0.1316], ["N", 0.0, 0.8333, 0.1316], ["N", 1.0, 0.3333, 0.1316], ["Ga", 0.1667, 0.6667, 0.1757], ["Ga", 0.3333, 1.0, 0.1757], ["Ga", 0.1667, 0.1667, 0.1757], ["Ga", 0.3333, 0.5, 0.1757], ["Ga", 0.5, 0.8333, 0.1757], ["Ga", 0.5, 0.3333, 0.1757], ["Ga", 0.6667, 0.6667, 0.1757], ["Ga", 0.8333, 1.0, 0.1757], ["Ga", 0.6667, 0.1667, 0.1757], ["Ga", 0.8333, 0.5, 0.1757], ["Ga", 0.0, 0.8333, 0.1757], ["Ga", 1.0, 0.3333, 0.1757], ["N", 0.0, 0.5, 0.1901], ["N", 0.1667, 0.8333, 0.1901], ["N", 0.0, 0.0, 0.1901], ["N", 0.1667, 0.3333, 0.1901], ["N", 0.3333, 0.6667, 0.1901], ["N", 0.3333, 0.1667, 0.1901], ["N", 0.5, 0.5, 0.1901], ["N", 0.6667, 0.8333, 0.1901], ["N", 0.5, 0.0, 0.1901], ["N", 0.6667, 0.3333, 0.1901], ["N", 0.8333, 0.6667, 0.1901], ["N", 0.8333, 0.1667, 0.1901], ["Ga", 0.0, 0.5, 0.2343], ["Ga", 0.1667, 0.8333, 0.2343], ["Ga", 0.0, 0.0, 0.2343], ["Ga", 0.1667, 0.3333, 0.2343], ["Ga", 0.3333, 0.6667, 0.2343], ["Ga", 0.3333, 0.1667, 0.2343], ["Ga", 0.5, 0.5, 0.2343], ["Ga", 0.6667, 0.8333, 0.2343], ["Ga", 0.5, 0.0, 0.2343], ["Ga", 0.6667, 0.3333, 0.2343], ["Ga", 0.8333, 0.6667, 0.2343], ["Ga", 0.8333, 0.1667, 0.2343], ["N", 0.1667, 0.6667, 0.2487], ["N", 0.3333, 1.0, 0.2487], ["N", 0.1667, 0.1667, 0.2487], ["N", 0.3333, 0.5, 0.2487], ["N", 0.5, 0.8333, 0.2487], ["N", 0.5, 0.3333, 0.2487], ["N", 0.6667, 0.6667, 0.2487], ["N", 0.8333, 1.0, 0.2487], ["N", 0.6667, 0.1667, 0.2487], ["N", 0.8333, 0.5, 0.2487], ["N", 0.0, 0.8333, 0.2487], ["N", 1.0, 0.3333, 0.2487], ["H", 0.3333, 1.0, 0.2717], ["H", 0.1667, 0.1667, 0.2717], ["H", 0.3333, 0.5, 0.2717], ["H", 0.5, 0.8333, 0.2717], ["H", 0.6667, 0.6667, 0.2717], ["H", 0.6667, 0.1667, 0.2717], ["H", 0.8333, 0.5, 0.2717], ["H", 0.0, 0.8333, 0.2717], ["H", 1.0, 0.3333, 0.2717], ["O", 0.5283, 0.9744, 0.7905], ["Hf", 0.9819, 0.8062, 0.6981], ["Hf", 0.3223, 0.3561, 0.8742], ["Hf", 0.1198, 0.9551, 0.8624], ["Hf", 0.3283, 0.3704, 0.701], ["O", 0.8317, 0.9772, 0.7717], ["O", 0.7034, 0.6457, 0.8256], ["O", 0.4276, 0.7709, 0.9069], ["O", 0.4982, 0.5535, 0.862], ["O", 0.9589, 0.8066, 0.8372], ["O", 0.1733, 0.3355, 0.6713], ["Hf", 0.8266, 0.8442, 0.8069], ["O", 0.4298, 0.1579, 0.7826], ["O", 0.049, 0.5721, 0.7884], ["Hf", 0.6804, 0.5487, 0.768], ["Al", 0.0632, 0.1853, 0.8237], ["Hf", 0.626, 0.2794, 0.869], ["O", 0.6414, 0.7083, 0.7708], ["O", 0.3402, 0.2289, 0.7285], ["Hf", 0.3079, 0.736, 0.8724], ["O", 0.7759, 0.2111, 0.8601], ["O", 0.9021, 0.6692, 0.9024], ["O", 0.3464, 0.1997, 0.9622], ["O", 0.02, 0.5231, 0.8414], ["O", 0.6775, 0.5447, 0.7233], ["Hf", 0.4854, 0.5976, 0.817], ["O", 0.3013, 0.393, 0.8258], ["O", 0.487, 0.4975, 0.958], ["O", 0.6775, 0.722, 0.9057], ["O", 0.3745, 0.0043, 0.7282], ["O", 0.7424, 0.0437, 0.9087], ["Hf", 0.1497, 0.4827, 0.8132], ["O", 0.4825, 0.9111, 0.8506], ["Hf", 0.0897, 0.72, 0.7585], ["O", 0.6387, 0.4457, 0.9029], ["O", 0.8979, 0.3445, 0.7306], ["O", 0.8902, 0.7024, 0.7814], ["O", 0.3176, 0.2298, 0.9094], ["O", 0.8377, 0.6377, 0.6736], ["O", 0.7469, 0.4241, 0.7896], ["Hf", 0.9228, 0.0884, 0.9242], ["O", 0.5215, 0.1404, 0.9037], ["Hf", 0.6129, 0.6855, 0.7053], ["Hf", 0.9621, 0.3769, 0.8749], ["Hf", 0.2481, 0.0587, 0.7572], ["O", 0.2372, 0.6883, 0.7357], ["O", 0.4634, 0.3084, 0.8553], ["O", 0.8372, 0.1601, 0.9594], ["Hf", 0.6337, 0.2036, 0.7763], ["O", 0.33, 0.4681, 0.9127], ["O", 0.6291, 0.8216, 0.9605], ["O", 0.9516, 0.1266, 0.7201], ["Hf", 0.1554, 0.48, 0.9346], ["O", 0.5012, 0.4422, 0.7917], ["O", 0.8171, 0.8336, 0.7153], ["O", 0.9547, 0.6316, 0.7238], ["Hf", 0.0028, 0.8409, 0.9307], ["O", 0.3195, 0.6244, 0.839], ["O", 0.3592, 0.2178, 0.6732], ["O", 0.2282, 0.8855, 0.7835], ["O", 0.6846, 0.8475, 0.6729], ["Hf", 0.3467, 0.067, 0.9309], ["O", 0.9519, 0.4451, 0.6746], ["Al", 0.2915, 0.5605, 0.7443], ["Hf", 0.621, 0.8919, 0.765], ["O", 0.4971, 0.5197, 0.6744], ["O", 0.2945, 0.0648, 0.8366], ["O", 0.1678, 0.8305, 0.678], ["O", 0.858, 0.141, 0.6717], ["O", 0.4299, 0.5461, 0.7274], ["O", 0.9825, 0.967, 0.8989], ["O", 0.1744, 0.133, 0.7917], ["Hf", 0.4794, 0.1753, 0.7017], ["O", 0.3249, 0.5807, 0.7832], ["O", 0.1612, 0.1621, 0.8544], ["O", 0.6306, 0.2924, 0.7338], ["O", 0.3455, 0.695, 0.6736], ["O", 0.5682, 0.159, 0.8286], ["O", 0.6929, 0.088, 0.7469], ["Hf", 0.6843, 0.0442, 0.8324], ["O", 0.0286, 0.2874, 0.9086], ["O", 0.1927, 0.9285, 0.9029], ["O", 0.9873, 0.9695, 0.6724], ["O", 0.2099, 0.8216, 0.8499], ["Hf", 0.8959, 0.5807, 0.8189], ["O", 0.8635, 0.672, 0.9596], ["Hf", 0.8016, 0.4481, 0.7064], ["O", 0.1368, 0.5607, 0.8953], ["Hf", 0.6771, 0.1512, 0.9334], ["O", 0.6347, 0.8362, 0.8154], ["O", 0.5259, 0.8129, 0.7247], ["O", 0.9703, 0.9805, 0.9575], ["Hf", 0.3645, 0.2531, 0.8139], ["O", 0.6539, 0.3205, 0.675], ["Hf", 0.37, 0.9551, 0.8199], ["Hf", 0.702, 0.6113, 0.8752], ["O", 0.1747, 0.3977, 0.7264], ["O", 0.313, 0.6288, 0.9589], ["O", 0.0583, 0.2913, 0.7907], ["Hf", 0.5131, 0.6829, 0.931], ["O", 0.7706, 0.4728, 0.8534], ["O", 0.6873, 0.3298, 0.9593], ["O", 0.8923, 0.0324, 0.8293], ["O", 0.4816, 0.0142, 0.6757], ["Al", 0.8518, 0.9882, 0.6917], ["Hf", 0.0038, 0.3128, 0.6968], ["Hf", 0.8044, 0.4984, 0.9319], ["O", 0.0683, 0.3254, 0.847], ["Al", 0.3393, 0.3429, 0.9417], ["O", 0.9966, 0.4969, 0.9553], ["Hf", 0.9028, 0.1831, 0.7599], ["Hf", 0.3626, 0.8345, 0.7023], ["O", 0.0891, 0.8958, 0.7367], ["O", 0.7866, 0.1867, 0.7981], ["O", 0.4928, 0.0349, 0.9576], ["O", 0.177, 0.893, 0.9582], ["O", 0.8034, 0.3397, 0.9073], ["O", 0.18, 0.3267, 0.9593]]}, "definitions": "The barrier for holes is the channel's valence edge less the insulator's, and that for electrons is the insulator's conduction edge less the channel's. By our own rule, the glass's valence edge passes over one filled level for every 20 anions, which in oxides usually puts it 0.2 to 0.7 eV under the highest, and with nitrogen can put it further. Its conduction edge passes over up to as many empty levels that are spread over fewer than ten atoms.", "run_times": ["r²SCAN and HSE06 on the channel's crystal (4 atoms): 11 s on 16 vCPUs (Intel Xeon).", "melt, quench and vibrations of the glass with PET-MAD, 6 runs (103 atoms): 2,058 to 2,235 s each on 4 vCPUs (AMD EPYC).", "r²SCAN relaxation of the glass in the DFT code, 6 runs (103 atoms): 117 to 565 s each on 16 vCPUs (AMD EPYC, Intel Xeon).", "levels of the glass in the DFT code, once with HSE06 and twice with dielectric-dependent PBE0, 6 runs (103 atoms): 446 to 1,844 s each on 16 vCPUs (AMD EPYC, Intel Xeon).", "melt and quench of the insulator on the channel with PET-MAD, 10 runs (286 atoms): 1,303 to 2,314 s each on 16 vCPUs (AMD EPYC).", "r²SCAN relaxation of the stack in the DFT code, 10 runs (376 atoms): 416 to 977 s each on 16 vCPUs (AMD EPYC)."]}